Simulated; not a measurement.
{"formula": "C4H3NO4S4", "space_group": "P2_1/c", "property": "effective masses", "method": {"name": "r²SCAN+rVV10 without spin–orbit coupling or phonons, as the bare bands' conductivity masses, averaged over each edge's carriers at 300 K", "program": "The DFT code and BoltzTraP2 26.3.1"}, "notes": ["A carrier's mass is the harmonic mean over directions.", "The distance to the next band is the least at one k-point, among the states within 0.1 eV of the edge.", "Values are capped at 50 mₑ. A heavier mass is only rough, and the interpolation's noise can make it far too light.", "Coordinates of k are in the reciprocal axes of the conventional cell."], "caution": "Some of these results are doubtful; see the notes after them.", "values": {"electron_mass_mₑ": 3.1, "electron_masses_by_direction_mₑ": {"along a": 1.1, "normal to the ab plane": 13, "along b": "over 50"}, "electron_density_of_states_mass_mₑ": 8.2, "effective_density_of_conduction_states_at_300_K_per_cm3": 5.9e+20, "conduction_bottom_at": "near k = (0.49, 0, −0.13)", "distance_to_the_next_conduction_band_eV": 0.0, "hole_mass_mₑ": 3.1, "hole_masses_by_direction_mₑ": {"at 18° from [10−1]": 1.9, "at 12° from [101]": 2.5, "along b": 31}, "hole_density_of_states_mass_mₑ": 4.7, "effective_density_of_valence_states_at_300_K_per_cm3": 2.5e+20, "valence_top_at": "near k = (0, 0.17, 0.44)", "distance_to_the_next_valence_band_eV": 0.0}, "structure": {"cell": {"a": 6.689, "b": 16.054, "c": 7.478, "beta": 94.39}, "sites": [["C", "4e", 0.0065, 0.0366, 0.2448], ["C", "4e", 0.0279, 0.6793, 0.3205], ["C", "4e", 0.0889, 0.1094, 0.1646], ["C", "4e", 0.1722, 0.5525, 0.1817], ["H", "4e", -0.0011, 0.7424, 0.3617], ["H", "4e", 0.2709, 0.5107, 0.1173], ["H", "4e", 0.4489, 0.2166, 0.8347], ["O", "4e", 0.1637, 0.1388, 0.6616], ["O", "4e", 0.3231, 0.2402, 0.4817], ["O", "4e", 0.4378, 0.0955, 0.4849], ["O", "4e", 0.4888, 0.6807, 0.7563], ["N", "4e", 0.3304, 0.5073, 0.6236], ["S", "4e", 0.1575, 0.5495, 0.7302], ["S", "4e", 0.2319, 0.6548, 0.2101], ["S", "4e", 0.3108, 0.0893, 0.0727], ["S", "4e", 0.3488, 0.1618, 0.5835]], "relaxed_in": "r²SCAN+rVV10", "starting_structure": "a measured one from the Crystallography Open Database"}, "ground_state": {"method": "r²SCAN+rVV10", "program": "dft", "energy_above_hull_meV_per_atom": 290, "magnetic_order": "none"}, "notes_on_the_results": {"notes": ["Electrons, whose edge lies at a point near k = (0.49, 0, −0.13): 1.14 mₑ along a, 12.6 normal to the ab plane and 1300 along b, with a harmonic mean of 3.14. Their density-of-states mass, with all bands and valleys, is 8.24 mₑ. Two bands meet at the edge, to within 5 meV.", "HSE06 puts the valence top at zone-boundary point k = (0, 0.5, 0.5), so the holes' masses may differ from these.", "The remaining notes are on the crystal's structure and ground state.", "In our tests on crystals of molecules, so narrow a gap in r²SCAN+rVV10 was typically 25 to 40% narrower than HSE06's, which may itself be too narrow."], "on_the_method": {"known_error": "We have no test on crystals of molecules or on bands as narrow as its electrons' and holes', whose masses depend strongly on the functional, and whose real carriers often hop as small polarons."}}, "run_times": {"this_property": ["r²SCAN+rVV10 single point with band energies, 6 runs (64 atoms, 12 k-points): from 14 s (bands at 2 k-points) to 2.9 min (bands at 320 k-points) on 16 vCPUs (Intel Xeon), summing to 11 min.", "BoltzTraP2, band interpolation and Boltzmann transport (64 atoms, 8 bands, 407 irreducible k-points): 6 s on 4 vCPUs (AMD EPYC).", "Together these used 2.8 vCPU-hours."]}}